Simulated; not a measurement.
{"material": "ZrSeS on Mo₀.₂₅W₀.₇₅Te₂", "family": "stacked monolayers of transition-metal dichalcogenides", "design": {"first": "Mo0.25W0.75Te2", "second": "ZrSeS"}, "what": "The band offsets of one monolayer on another. The barrier for an electron is the second sheet's conduction edge less the first's, and for a hole the first's valence edge less the second's. Where a sheet's two faces are of different elements, the one named last faces the other sheet. A polar sheet's free structure may be given either way up. No sheet's stability was tested. Structures are Cartesian, in Å.", "method": "Each free sheet is relaxed in r²SCAN+rVV10 within its structure type, after a rough relaxation in PBEsol. Its band edges against the vacuum are HSE06's, with r²SCAN's shift by spin–orbit coupling. A slightly strained common cell, relaxed in r²SCAN+rVV10, adds the dipole that joining makes. It stands for a twisted or incommensurate stack, on which the spacing and binding depend. The sheets' mixing of states and screening of each other are left out, as are excitons, and an alloy is one ordered cell. All is in VASP, without spin polarisation.", "check_against_measurements": {"summary": "Five measured barriers for electrons, all between dichalcogenides of Mo, W or Pt, were missed by 0.07 eV on average, and the difference between two that share a sheet by 0.13 eV, against 0.29 for predicting no change. Three are differences of excitons' energies that neglect their binding, so are probably too small (Baranowski 2017, Catanzaro 2023, Zhao 2024), one is converted from a valence offset (Li 2021, with Goryca 2019's gaps), and the only one from tunnelling spectra was missed by 0.26 eV (Zhang 2025). No polar sheet, no sheet of Zr, Hf or Pd, and no gap or binding energy was checked.", "properties": {"barrier for electrons": {"bar": "missed, with only five measured junctions and four independent changes, where it asks for six of each (their error in a change was 0.13 eV, against 0.29 for predicting none)", "least_change_taken_as_resolved": "0.3 eV"}}, "failed": {"barrier for holes": "an error in a change of 1.12 eV, against a bar of 0.35 and 1.07 for predicting no change, mostly through three doubtful measurements among nine"}}, "warnings": ["The telluride alloy is in its prismatic form. Grown crystals with over about 8% of W are distorted semimetals instead (Rhodes et al., arXiv:1610.02480)."], "caution": "Some of these results are doubtful; see the notes after them.", "first": {"name": "Mo0.25W0.75Te2", "formula": "MoW3Te8", "structure_type": "trigonal prisms, with the metals ordered in a 2×2 cell", "edges_against_the_facing_vacuum_eV": {"r2SCAN": {"valence": -4.885, "conduction": -3.723}, "HSE06": {"valence": -5.062, "conduction": -3.582}, "HSE06_with_spin_orbit_shift": {"valence": -4.825, "conduction": -3.601}}, "edges_in_this_cell's_zone": ["K", "K"], "gap_eV": 1.223, "least_direct_gap_eV": 1.223, "vacuum_rise_from_far_to_facing_side_eV": -0.0, "before_relaxing": {"symbols": ["Te", "Mo", "Te", "Te", "W", "Te", "Te", "W", "Te", "Te", "W", "Te"], "cell": [[7.1788, 0.0, 0.0], [-3.5894, 6.217023, 0.0], [0.0, 0.0, 17.58497]], "positions": [[0.0, 2.072341, 7.0], [0.0, 0.0, 8.792485], [0.0, 2.072341, 10.58497], [-1.7947, 5.180853, 7.0], [-1.7947, 3.108512, 8.792485], [-1.7947, 5.180853, 10.58497], [3.5894, 2.072341, 7.0], [3.5894, 0.0, 8.792485], [3.5894, 2.072341, 10.58497], [1.7947, 5.180853, 7.0], [1.7947, 3.108512, 8.792485], [1.7947, 5.180853, 10.58497]]}, "relaxed": {"symbols": ["Te", "Mo", "Te", "Te", "W", "Te", "Te", "W", "Te", "Te", "W", "Te"], "cell": [[7.085691, 0.0, 0.0], [-3.542846, 6.136389, 0.0], [0.0, 0.0, 17.596653]], "positions": [[-0.0, 2.044153, 7.0], [-0.0, 0.0, 8.798326], [-0.0, 2.044153, 10.596653], [-1.772557, 5.114312, 7.0], [-1.767593, 3.070406, 8.798326], [-1.772557, 5.114312, 10.596653], [3.542846, 2.045463, 7.002985], [-0.0, 6.131966, 8.798326], [3.542846, 2.045463, 10.593668], [1.772557, 5.114312, 7.0], [1.767593, 3.070406, 8.798326], [1.772557, 5.114312, 10.596653]]}}, "second": {"name": "ZrSeS", "formula": "ZrSeS", "structure_type": "octahedra, like CdI₂", "edges_against_the_facing_vacuum_eV": {"r2SCAN": {"valence": -6.17, "conduction": -5.092}, "HSE06": {"valence": -6.421, "conduction": -4.932}, "HSE06_with_spin_orbit_shift": {"valence": -6.305, "conduction": -4.929}}, "edges_in_this_cell's_zone": ["Γ", "M"], "gap_eV": 1.376, "least_direct_gap_eV": 1.981, "vacuum_rise_from_far_to_facing_side_eV": -0.084, "before_relaxing": {"symbols": ["S", "Zr", "Se"], "cell": [[3.6751, 0.0, 0.0], [-1.83755, 3.18273, 0.0], [0.0, 0.0, 17.151943]], "positions": [[-0.0, 2.12182, 7.0], [0.0, 0.0, 8.450097], [1.83755, 1.06091, 10.151943]]}, "relaxed": {"symbols": ["S", "Zr", "Se"], "cell": [[3.73564, 0.0, 0.0], [-1.86782, 3.235159, 0.0], [0.0, 0.0, 17.006284]], "positions": [[-0.0, 2.156773, 7.0], [-0.0, 0.0, 8.38677], [1.86782, 1.078386, 10.006284]]}}, "alignment": "type II or III, which this method doesn't settle. In the free sheets the conduction edge of ZrSeS is 0.10 eV below the valence edge of Mo₀.₂₅W₀.₇₅Te₂, and with the dipole it is 0.09 eV above", "barriers_from_first_into_second_eV": {"electron": -1.132, "hole": 1.286}, "stack": {"principal_strains": [[-0.0245, -0.0245], [0.0264, 0.0264]], "spacing_A": 3.582, "rigid_binding_meV_per_A2": 15.58, "rise_of_second_sheet_by_the_dipole_eV": 0.195, "before_relaxing": {"symbols": ["Te", "Mo", "Te", "Te", "W", "Te", "Te", "W", "Te", "Te", "W", "Te", "Te", "Mo", "Te", "Te", "W", "Te", "Te", "W", "Te", "Te", "W", "Te", "Te", "Mo", "Te", "Te", "W", "Te", "Te", "W", "Te", "Te", "W", "Te", "Te", "Mo", "Te", "Te", "W", "Te", "Te", "W", "Te", "Te", "W", "Te", "S", "Zr", "Se", "S", "Zr", "Se", "S", "Zr", "Se", "S", "Zr", "Se", "S", "Zr", "Se", "S", "Zr", "Se", "S", "Zr", "Se", "S", "Zr", "Se", "S", "Zr", "Se", "S", "Zr", "Se", "S", "Zr", "Se", "S", "Zr", "Se", "S", "Zr", "Se"], "cell": [[13.824673, 0.0, 0.0], [-6.912337, 11.972518, 0.0], [0.0, 0.0, 24.094937]], "positions": [[0.0, 1.994142, 7.0], [0.0, 0.0, 8.798326], [0.0, 1.994142, 10.596653], [-1.72919, 4.989188, 7.0], [-1.724348, 2.995287, 8.798326], [-1.72919, 4.989188, 10.596653], [3.456169, 1.99542, 7.002985], [0.0, 5.981944, 8.798326], [3.456169, 1.99542, 10.593668], [1.729191, 4.989188, 7.0], [1.724348, 2.995287, 8.798326], [1.729191, 4.989188, 10.596653], [-3.456168, 7.980401, 7.0], [-3.456169, 5.986259, 8.798326], [-3.456168, 7.980401, 10.596653], [-5.185359, 10.975447, 7.0], [-5.180516, 8.981546, 8.798326], [-5.185359, 10.975447, 10.596653], [0.0, 7.981679, 7.002985], [-3.456168, 11.968203, 8.798326], [0.0, 7.981679, 10.593668], [-1.726978, 10.975447, 7.0], [-1.73182, 8.981546, 8.798326], [-1.726978, 10.975447, 10.596653], [6.912336, 1.994142, 7.0], [6.912336, 0.0, 8.798326], [6.912336, 1.994142, 10.596653], [5.183146, 4.989188, 7.0], [5.187988, 2.995287, 8.798326], [5.183146, 4.989188, 10.596653], [10.368505, 1.99542, 7.002985], [6.912336, 5.981944, 8.798326], [10.368505, 1.99542, 10.593668], [8.641527, 4.989188, 7.0], [8.636684, 2.995287, 8.798326], [8.641527, 4.989188, 10.596653], [3.456168, 7.980401, 7.0], [3.456168, 5.986259, 8.798326], [3.456168, 7.980401, 10.596653], [1.726977, 10.975447, 7.0], [1.73182, 8.981546, 8.798326], [1.726977, 10.975447, 10.596653], [6.912336, 7.981679, 7.002985], [3.456168, 11.968203, 8.798326], [6.912336, 7.981679, 10.593668], [5.185358, 10.975447, 7.0], [5.180516, 8.981546, 8.798326], [5.185358, 10.975447, 10.596653], [9.880927, 1.39795, 14.088653], [11.476081, 2.932889, 15.475423], [9.349209, 3.546864, 17.094937], [7.222336, 4.160839, 14.088653], [8.81749, 5.695778, 15.475423], [6.690618, 6.309753, 17.094937], [6.1589, 0.476987, 14.088653], [7.754054, 2.011926, 15.475423], [5.627182, 2.625901, 17.094937], [4.563745, 6.923728, 14.088653], [6.158899, 8.458666, 15.475423], [4.032027, 9.072642, 17.094937], [3.500309, 3.239876, 14.088653], [5.095463, 4.774815, 15.475423], [2.968591, 5.38879, 17.094937], [-4.475465, 11.528543, 14.088653], [4.032027, 1.090963, 15.475423], [1.905155, 1.704938, 17.094937], [1.905154, 9.686617, 14.088653], [3.500308, 11.221555, 15.475423], [1.373436, 11.835531, 17.094937], [0.841718, 6.002765, 14.088653], [2.436872, 7.537704, 15.475423], [0.31, 8.151679, 17.094937], [-0.221719, 2.318913, 14.088653], [1.373436, 3.853852, 15.475423], [-0.753436, 4.467827, 17.094937], [5.627181, 10.60758, 14.088653], [0.31, 0.17, 15.475423], [12.0078, 0.783976, 17.094937], [-1.816873, 8.765654, 14.088653], [-0.221719, 10.300592, 15.475423], [-2.348591, 10.914568, 17.094937], [10.944363, 5.081802, 14.088653], [-1.285155, 6.616741, 15.475423], [-3.412027, 7.230716, 17.094937], [8.285772, 7.844691, 14.088653], [-3.943746, 9.379629, 15.475423], [7.754054, 9.993605, 17.094937]]}, "relaxed": {"symbols": ["Te", "Mo", "Te", "Te", "W", "Te", "Te", "W", "Te", "Te", "W", "Te", "Te", "Mo", "Te", "Te", "W", "Te", "Te", "W", "Te", "Te", "W", "Te", "Te", "Mo", "Te", "Te", "W", "Te", "Te", "W", "Te", "Te", "W", "Te", "Te", "Mo", "Te", "Te", "W", "Te", "Te", "W", "Te", "Te", "W", "Te", "S", "Zr", "Se", "S", "Zr", "Se", "S", "Zr", "Se", "S", "Zr", "Se", "S", "Zr", "Se", "S", "Zr", "Se", "S", "Zr", "Se", "S", "Zr", "Se", "S", "Zr", "Se", "S", "Zr", "Se", "S", "Zr", "Se", "S", "Zr", "Se", "S", "Zr", "Se"], "cell": [[13.824673, 0.0, 0.0], [-6.912337, 11.972518, 0.0], [0.0, 0.0, 24.17022]], "positions": [[0.001361, 1.992176, 7.0], [-0.000777, -0.001811, 8.830399], [0.002058, 1.98889, 10.65904], [-1.729405, 4.992375, 7.003785], [-1.720359, 2.997468, 8.831595], [-1.724504, 4.989405, 10.671315], [3.457578, 1.994135, 7.008641], [0.004094, 5.981522, 8.839715], [3.455604, 1.990308, 10.667066], [1.732387, 4.991057, 7.004187], [1.725619, 2.995412, 8.834537], [1.734335, 4.987405, 10.673252], [-3.45535, 7.977657, 7.005982], [10.370055, 5.985572, 8.839313], [-3.456608, 7.976272, 10.678], [-5.1865, 10.973857, 7.002549], [-5.1808, 8.978052, 8.838244], [-5.19221, 10.972154, 10.667183], [-1e-06, 7.98247, 7.011411], [-3.457548, 11.963765, 8.837613], [0.001547, 7.982403, 10.675383], [-1.725254, 10.975106, 7.006259], [-1.733065, 8.980803, 8.842809], [-1.727945, 10.974573, 10.678066], [6.911686, 1.992495, 7.005105], [6.910018, 0.001813, 8.8399], [6.913104, 1.993859, 10.675855], [5.181493, 4.990107, 7.005257], [5.189087, 2.996006, 8.840171], [5.181254, 4.989322, 10.677009], [10.367586, 1.997176, 7.00627], [6.911983, 5.979758, 8.840482], [10.371803, 1.999528, 10.659525], [8.643469, 4.991231, 7.004816], [8.634713, 2.99836, 8.837597], [8.645726, 4.991721, 10.675491], [3.454463, 7.978349, 7.004884], [3.457733, 5.986664, 8.839595], [3.453829, 7.981489, 10.675126], [1.722647, 10.976809, 7.004212], [1.731888, 8.984807, 8.840861], [1.723515, 10.98209, 10.673651], [6.911637, 7.980245, 7.008972], [3.452955, 11.969271, 8.832851], [6.908028, 7.981852, 10.668732], [5.18528, 10.975815, 7.000918], [5.177121, 8.98191, 8.83572], [5.183542, 10.979667, 10.661222], [9.878556, 1.391968, 14.257682], [11.47553, 2.933368, 15.596394], [9.347654, 3.546922, 17.169592], [7.223102, 4.15963, 14.248293], [8.818611, 5.696925, 15.591245], [6.691464, 6.309623, 17.169468], [6.160177, 0.474043, 14.248781], [7.754104, 2.012804, 15.592209], [5.627482, 2.625872, 17.168657], [4.564047, 6.922412, 14.249525], [6.158671, 8.45775, 15.594615], [4.031003, 9.071203, 17.169514], [3.497985, 3.244647, 14.252084], [5.095242, 4.774604, 15.591279], [2.967697, 5.389631, 17.168793], [-4.469182, 11.534439, 14.255466], [4.03286, 1.089298, 15.593076], [1.906582, 1.704326, 17.170112], [1.905479, 9.684222, 14.249288], [3.499168, 11.221576, 15.594567], [1.373557, 11.833379, 17.16908], [0.838046, 6.006662, 14.249802], [2.436499, 7.540047, 15.591681], [0.308757, 8.151756, 17.169946], [-0.225885, 2.321646, 14.262952], [1.373379, 3.85554, 15.594515], [-0.753526, 4.470211, 17.169609], [5.633526, 10.604502, 14.260527], [0.310541, 0.1697, 15.596218], [12.007222, 0.784532, 17.17022], [-1.816118, 8.764058, 14.244788], [-0.224397, 10.299638, 15.591102], [-2.346685, 10.914364, 17.169608], [-2.885378, 5.080763, 14.253127], [-1.283182, 6.616914, 15.591569], [-3.41144, 7.232148, 17.168319], [8.288827, 7.847646, 14.250184], [-3.942624, 9.378821, 15.590713], [7.755532, 9.992677, 17.169328]]}}, "notes_on_the_results": {"warnings": ["Whatever its alignment is said to be, the junction has next to no gap, by HSE06's or r²SCAN's edges or at the k-points of the strained stack. Electrons can then cross between the sheets, which the stack's coarse k-mesh counts badly, so the dipole, the barriers and the type of alignment are unreliable."]}, "run_times": ["r²SCAN+rVV10 relaxation of a free sheet in VASP, on 5×5 k-points (12 atoms): 1,601 s on 16 vCPUs (AMD EPYC).", "r²SCAN and HSE06 bands of a free sheet in VASP, on 6×6 k-points (12 atoms): 385 s on 60 vCPUs (Intel Xeon).", "r²SCAN bands of a free sheet with spin–orbit coupling in VASP, on 6×6 k-points (12 atoms): 180 s on 60 vCPUs (Intel Xeon).", "r²SCAN+rVV10 relaxation of a free sheet in VASP, on 9×9 k-points (3 atoms): 398 s on 16 vCPUs (AMD EPYC).", "r²SCAN and HSE06 bands of a free sheet in VASP, on 12×12 k-points (3 atoms): 125 s on 16 vCPUs (Intel Xeon).", "r²SCAN bands of a free sheet with spin–orbit coupling in VASP, on 24×24 k-points (3 atoms): 272 s on 16 vCPUs (AMD EPYC).", "r²SCAN+rVV10 search for the stack's spacing in VASP, on 2×2 k-points (87 atoms): 3,675 s on 60 vCPUs (AMD EPYC).", "r²SCAN+rVV10 relaxation of the stack in VASP, on 2×2 k-points (87 atoms): 2,983 s on 60 vCPUs (AMD EPYC).", "r²SCAN+rVV10 energy and dipole of the stack in VASP, on 2×2 k-points (87 atoms): 1,382 s on 60 vCPUs (AMD EPYC).", "r²SCAN+rVV10 energy and dipole of the stack's lower sheet in VASP, on 2×2 k-points (48 atoms): 1,521 s on 60 vCPUs (AMD EPYC).", "r²SCAN+rVV10 energy and dipole of the stack's upper sheet in VASP, on 2×2 k-points (39 atoms): 623 s on 60 vCPUs (AMD EPYC)."]}